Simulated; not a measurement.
{"formula": "K4ReO4", "space_group": "C2/m", "property": "relaxed structure and formation energy", "method": {"name": "r²SCAN", "program": "dft", "known_error": "On oxides and halides in our tests, it missed measured formation enthalpies by 0.07 eV per atom and volumes by 1% on average."}, "notes": ["A learned potential took the relaxation's first steps, and DFT finished it. No distortion of lower symmetry was looked for, except any that an order of spins or orbitals brings, so the crystal may be unstable against one.", "The values with spin–orbit coupling rest on a further run, with no atom moved and the spins started along c. All the others leave it out.", "The hull is built from a list of measured and predicted phases of these elements, in the same method. Most of those were relaxed by a learned potential and then loosely by DFT, which in a few left the potential's cell as it was.", "In our tests the cohesive energies of 22 transition metals missed by 0.4 eV per atom on average, and a compound carries its elements' errors in proportion.", "A label such as K1 counts that element's sites, in the structure's order.", "The formation energy is relative to bcc K, hcp Re and O₂ molecules.", "Our list of phases has no other structure of this formula, so none was compared.", "Its gap is called direct or indirect in the zone of the magnetic cell, which is twice as large as the crystal's primitive cell and folds its bands.", "The magnetic orders were compared without spin–orbit coupling, which is strong on Re, and can change which is lowest.", "r²SCAN can choose the wrong magnetic order, or give one to a crystal that really has none."], "caution": "Some of these results are doubtful; see the notes after them.", "structure": {"cell": {"a": 9.398, "b": 6.255, "c": 6.236, "beta": 106.91}, "sites": [["K", "4i", 0.195, 0, 0.5821], ["K", "4i", 0.3802, 0, 0.1343], ["Re", "2a", 0, 0, 0], ["O", "8j", 0.1098, 0.2095, 0.1979]], "relaxed_in": "r²SCAN", "before_relaxation": {"source": "a calculated one, made by putting other elements into a structure from the Materials Project or the Crystallography Open Database and relaxing it with the learned potential PET-OMat", "space_group": "C2/m", "cell": {"a": 9.642, "b": 6.4, "c": 6.283, "beta": 107.78}, "sites": [["K", "4i", 0.194, 0, 0.5831], ["K", "4i", 0.3802, 0, 0.1393], ["Re", "2a", 0, 0, 0], ["O", "8j", 0.1105, 0.2101, 0.1925]]}}, "values": {"formation_energy_eV_per_atom": -1.609, "energy_above_hull_meV_per_atom": 32, "cohesive_energy_eV_per_atom": 4.09, "band_gap_eV": 0.48, "gap_is_direct": false, "least_direct_gap_eV": 0.55, "density_g_per_cm3": 3.85, "volume_Å3_per_atom": 19.48, "magnetic_order": "antiferromagnetic", "kind_of_order_is_decided_in_this_method": true, "net_moment_μB_per_formula_unit": 0.0, "formation_energy_with_spin_orbit_eV_per_atom": -1.604, "band_gap_with_spin_orbit_eV": 0.49, "dimensions_of_bonding": 3, "is_polar": false, "nearest_neighbours_Å": {"Re–O": 1.89, "K–O": 2.64}, "neighbours": {"K1": "4 O (2 at 2.64 and 2 at 2.66 Å) [KO₄, all to one side, with angles of 59, 86, 96 and 142°]", "K2": "6 O (2 at 2.76, 2 at 2.78 and 2 at 2.99 Å)", "Re": "4 O at 1.89 Å [ReO₄ square]", "O": "1 Re at 1.89 Å and 5 K at 2.64 to 2.99 Å"}, "shortest_distances_of_other_pairs_Å": {"K–K": 3.17, "K–Re": 3.42}, "lowest_mixture_of_other_formulas": [{"formula": "K2ReO3", "space_group": "P6_3/mcm", "share_of_atoms": 0.444, "formation_energy_eV_per_atom": -1.848, "structure_is_by_analogy": true}, {"formula": "K5ReO6", "space_group": "C2/m", "share_of_atoms": 0.444, "formation_energy_eV_per_atom": -1.845, "structure_is_by_analogy": true}, {"formula": "K", "share_of_atoms": 0.111}], "energy_above_that_mixture_meV_per_atom": 32}, "notes_on_the_results": {"notes": ["Without a U, the gap in r²SCAN of a compound with moments on an open d shell can be several times too narrow."]}, "run_times": {"relaxation_and_ground_state": ["The learned potential PET-MAD, first guess at the structure, which DFT may not use (9 atoms): 13 s on 4 vCPUs (AMD EPYC).", "r²SCAN single point, 7 runs: from 8 s (9 atoms, 48 k-points, spin-polarised) to 74 s (18 atoms, 40 k-points, spin-polarised) on 4 vCPUs, summing to 2.6 min.", "r²SCAN single point, 9 runs (spin-polarised): from 5 s (18 atoms, 50 k-points, light settings) to 35 s (18 atoms, 120 k-points) on 16 vCPUs, summing to 1.9 min.", "r²SCAN relaxation (9 atoms, 245 k-points, spin-polarised, 8 steps): 17 s on one H100 GPU.", "r²SCAN single point with band energies (18 atoms, 120 k-points, bands at 215 k-points, spin-polarised): 2.0 min on 16 vCPUs (Intel Xeon).", "r²SCAN single point with band energies (18 atoms, 120 k-points, bands at 59 k-points, spin-polarised): 11 s on one H100 GPU.", "r²SCAN+SOC single point with band energies (18 atoms, 40 k-points, bands at 13 k-points): 13 s on one H100 GPU.", "Together these used 73 vCPU-minutes and 42 s of an H100."]}}